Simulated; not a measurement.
{"formula": "PdBiSb", "space_group": "P2_13", "property": "optical response and colour of a metal", "method": {"name": "r²SCAN", "program": "dft", "known_error": "In our tests on 21 metals, its reflectance near 633 nm missed the measured one by 4 percentage points in the median, but by 19 to 28 in copper, TiN and AuAl₂, and in an earlier test by 38 in VN."}, "notes": ["The spectrum is that of independent particles, without local fields or spin–orbit coupling. The free electrons' damping isn't calculated, but taken as 0.1 eV. The transitions between bands are smeared by 0.1 eV, and their lifetimes, which would smooth peaks and dips, are left out.", "A reflectance is a flat surface's at normal incidence, and the colour is that of its mirror reflection in daylight. They and ε are means over polarisations. The film is free-standing and has that mean ε, and the sunlight is AM1.5G. The sphere is far smaller than the wavelength, and a value for a range is a mean over photon energy.", "The lowest plasmon is taken as the first energy at which ε₁ rises through zero with an ε₂ under 2, or under 5 if that zero is sharp. The strongest peak of energy loss can lie far higher. Over 8 eV ε₁ often grazes zero, so the plasmon can be many eV wide, and another zero could have counted. Its energy hasn't been tested against measurement."], "caution": "The crystal's structure or ground state is in some doubt; see the notes after the results.", "values": {"unscreened_plasma_energy_of_free_electrons_eV": 3.29, "lowest_plasmon_eV": 14.87, "interband_onset_eV": null, "reflectance_percent": {"450 nm": 66, "550 nm": 66, "633 nm": 67, "650 nm": 66}, "permittivity_at_633_nm": {"ε1": -9.5, "ε2": 32}, "interband_ε2": {"0.5 eV": 66, "0.75 eV": 52, "1 eV": 67, "1.25 eV": 52, "1.5 eV": 42, "2 eV": 31, "3 eV": 14, "5 eV": 4.6}, "plasmonic_quality_−ε1/ε2_at_633_nm": 0.29, "colour_CIELAB": {"L*": 85, "a*": 1, "b*": 0, "C*": 1}, "sunlight_absorbed_by_an_opaque_piece_percent": 33, "daylight_through_a_10_nm_film_percent": 15, "absorption_of_a_small_sphere_in_water_um2_per_um3": {"400 to 700 nm": 11, "700 to 1350 nm": 3.1}, "mean_interband_ε2_from_800_to_2500_nm": 55}, "structure": {"cell": {"a": 6.653}, "sites": [["Pd", "4a", 0.2589, 0.2589, 0.2589], ["Bi", "4a", 0.6205, 0.6205, 0.6205], ["Sb", "4a", 0.8771, 0.8771, 0.8771]], "relaxed_in": "r²SCAN", "starting_structure": "a calculated one from the Open Quantum Materials Database"}, "ground_state": {"method": "r²SCAN", "program": "dft", "energy_above_hull_meV_per_atom": 25, "magnetic_order": "none"}, "notes_on_the_results": {"notes": ["The mean ε₁ first rises through zero at 0.50 eV, but with an ε₂ of 75 that is too damped to count as a plasmon. The lowest zero that is sharp, or has little loss, is the plasmon at 14.87 eV.", "Up to 8 eV, the mean ε₂ of the transitions between bands has a local peak of 67 at 1.0 eV. It is already over 1 at 0.3 eV, the lowest energy that is looked at, so no onset is given. A clear window, in which it stays under 1 just above the plasmon, is looked for only where the plasmon lies under 5 eV.", "The absorption of a small sphere of it in water has no strong, clear peak between 0.5 and 5 eV, but rises to 116 μm² per μm³ by 5 eV. The sphere's plasmon needs ε₁ near −3.5 and a small ε₂.", "The remaining notes are on the crystal's structure and ground state.", "Learned potentials relaxed some other structures of this formula and put them higher, and DFT didn't calculate them, so one may still be lower."]}, "run_times": {"this_property": ["r²SCAN single point with independent-particle optics (12 atoms, 250 k-points, 202 bands, k·p interpolation between the k-points): 3.0 min on 4 vCPUs (Intel Xeon)."]}}